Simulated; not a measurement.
{"title": "The resistivity that dilute Br adds to Mo", "method": "Plane-wave PAW DFT in our DFT code, at 570 eV with a Fermi–Dirac smearing of 0.1 eV. In a small cell of 64 sites, r²SCAN relaxed each defect from one or more shaken starts with no symmetry, and the lowest end was searched for lower electronic and magnetic states in each functional but LAK, which is run without spin, and only where r²SCAN finds no moment. A moment that gains under 0.01 eV is dropped. That form, and up to two within 0.2 eV of it, were then relaxed with their symmetry held in a large cell of 216 sites at the crystal's own lattice, which chose between them. The resistivity is that of a lone defect in the infinite metal, to all orders in the large cell's self-consistent potential (on 4×4×4 k-points), and is averaged over its equivalent sites and orientations. One at.% is one defect for each 100 of the crystal's atoms. PBEsol, RPBE and LAK take the same structure, scaled to their own volume of the crystal. It's the cold, dilute limit, with no phonons, clusters or Kondo effect, and with no spin–orbit coupling unless that is named.", "our tests": "In our r²SCAN tests on about ten symmetric defects in six good metals, a denser mesh or a smearing of 0.04 eV changed the resistivity by at most 2%, and a cell of half the size by at most 4% (or 5% for one very weak scatterer). On 28 impurities' places, about twice as many fresh starts of the same kinds found nothing lower by more than about 0.01 eV, but other kinds of start often did. The functionals' spread is no bound on the error. Where H, B, C, N, O, F, P, S, Cl or Ar stands for a host atom, it was also searched from farther off that site. That found a lower form or pair at about one site in five, as their records say. Other guests had that search only in a few roomy hosts. About 600 of the searched sites also had a wider search in VASP, which led to a still lower form or pair at about 4% of them, so some of the rest probably have one too.", "lab check": "This method passed its lab check on elemental metals. The main method differed from the measured residual resistivities of 67 solutes and vacancies, in 12 elemental metals, by 30% on average, where our limit for passing is 35%. The 6 vacancies were off by a factor of 1.6 on average (5 too high), and the 12 solutes in cobalt by a factor of 1.6 on average (11 too low). The worst was a magnetic solute, too low by a factor of 4.9 in r²SCAN, but within a quarter in three other functionals. The main method differed from 6 less certain values, among them Ru's only two, by a factor of 2.3 on average. We found no measurement for Rh, Ir or a compound.", "host": {"formula": "Mo", "structure": "bcc", "space group": "Im-3m (229)", "a, b and c in r²SCAN, Å": [3.151, 3.151, 3.151]}, "defects": [{"defect": "Br on the Mo site", "the added resistivity in the dilute limit, in µΩ·cm per at.%, as a mean over directions": {"r²SCAN": 8.53, "PBEsol": 7.56, "RPBE": 8.14, "LAK": 10.1}, "the methods' range, as % of their mean": 30, "that resistivity from the small cell, in r²SCAN": {"relaxed": 8.39, "with the host's atoms left on their sites": 8.18}, "the relaxed defect, in r²SCAN": {"nearest atoms' distances from it, Å (and those of their sites in the perfect crystal)": ["8 Mo at 2.75 (2.73)", "6 Mo at 3.20 (3.15)"], "largest move of a host atom, Å": 0.05, "swelling of the crystal at a fixed number of sites, Å³, from the stress": 1.6, "Bader charge, e": -0.71}, "search": {"starts": 1}, "doubts": ["Some of these results are doubtful; see the notes after them."], "notes_on_the_results": {"doubts": ["Its r²SCAN energy of formation is about 0.3 eV lower than in the small cell, and so may not have converged."]}}], "series": ["The resistivity of Br in place of an atom in conductors for wiring", "The resistivity of foreign atoms on the Mo site of Mo"], "structures, in r²SCAN": {"crystal": {"primitive vectors, Å": [[-1.5755, 1.5755, 1.5755], [1.5755, -1.5755, 1.5755], [1.5755, 1.5755, -1.5755]], "atoms, Å": ["Mo 0 0 0"], "supercell, in primitive vectors": [[6, 0, 0], [0, 6, 0], [0, 0, 6]]}, "Br on the Mo site": {"place in the crystal, Å": [0.0, 0.0, 0.0], "nearest atoms, from there": ["Br 0 0 0", "Mo 1.589 1.589 -1.589", "Mo -1.589 -1.589 1.589", "Mo 1.589 -1.589 1.589", "Mo -1.589 1.589 -1.589", "Mo -1.589 1.589 1.589", "Mo 1.589 1.589 1.589", "Mo 1.589 -1.589 -1.589", "Mo -1.589 -1.589 -1.589", "Mo 3.203 0 0", "Mo -3.203 0 0", "Mo 0 3.203 0", "Mo 0 0 3.203", "Mo 0 -3.203 0", "Mo 0 0 -3.203", "Mo 0 -3.152 3.152", "Mo 0 3.152 -3.152", "Mo -3.152 0 3.152", "Mo 3.152 3.152 0", "Mo 3.152 0 3.152", "Mo -3.152 3.152 0", "Mo 0 3.152 3.152", "Mo 0 -3.152 -3.152", "Mo 3.152 0 -3.152", "Mo 3.152 -3.152 0", "Mo -3.152 0 -3.152", "Mo -3.152 -3.152 0"]}}, "run_times": ["r²SCAN relaxation of the perfect crystal in our DFT code (1 atoms): 5 s on 8 vCPUs (AMD EPYC).", "r²SCAN relaxations from several starts, without symmetry, in our DFT code (64 atoms): 1,044 s on 16 vCPUs (Intel Xeon).", "r²SCAN search for lower electronic states in our DFT code (64 atoms): 1,583 s on 16 vCPUs (Intel Xeon Platinum 8488C).", "PBEsol stresses of the perfect crystal, for its volume, in our DFT code (1 atoms): 10 s on 8 vCPUs (AMD EPYC).", "PBEsol search for lower electronic states in our DFT code (64 atoms): 136 s on 16 vCPUs (AMD EPYC).", "RPBE stresses of the perfect crystal, for its volume, in our DFT code (1 atoms): 6 s on 8 vCPUs (AMD EPYC).", "RPBE search for lower electronic states in our DFT code (64 atoms): 498 s on 16 vCPUs (AMD EPYC).", "r²SCAN relaxation in our DFT code (216 atoms): 134 s on 16 vCPUs (AMD EPYC).", "r²SCAN residual resistivity in our DFT code, 3 runs (64 to 216 atoms): 43 to 750 s each on 16 vCPUs (AMD EPYC, Intel Xeon, Intel Xeon 6975P-C).", "PBEsol residual resistivity in our DFT code (216 atoms): 359 s on 16 vCPUs (AMD EPYC).", "RPBE residual resistivity in our DFT code (216 atoms): 872 s on 16 vCPUs (Intel Xeon).", "LAK stresses of the perfect crystal, for its volume, in our DFT code (1 atoms): 7 s on 8 vCPUs (AMD EPYC).", "LAK residual resistivity in our DFT code (216 atoms): 417 s on 16 vCPUs (AMD EPYC).", "r²SCAN single point on the perfect supercell in our DFT code, 2 runs (64 to 216 atoms): 11 to 58 s each on 16 vCPUs (AMD EPYC).", "PBEsol single point on the perfect supercell in our DFT code (216 atoms): 51 s on 16 vCPUs (AMD EPYC).", "RPBE single point on the perfect supercell in our DFT code (216 atoms): 58 s on 16 vCPUs (AMD EPYC).", "r²SCAN stresses of the perfect crystal, for its volume, in our DFT code (1 atoms): 6 s on 8 vCPUs (AMD EPYC)."]}